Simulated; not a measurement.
{"formula": "Mn", "space_group": "P4_132", "property": "dilute substitutional solute", "of": {"solute": "Sb"}, "method": {"name": "r²SCAN supercell, relaxed in a fixed cell and corrected for its strain", "program": "dft", "known_error": "In pure non-magnetic metals, plain r²SCAN missed 22 measured heats of solution by 0.13 eV on average and up to 0.5, 32 changes of volume by 0.6 Å³ and up to 3.8, with transition metals' the worst, and 18 bindings with a vacancy by 0.07 eV and up to 0.2, and all three heats at saturation were 0.3 to 0.7 eV too high; no magnet was checked in this functional."}, "notes": ["An element's sites are numbered in the order in which the structure lists them.", "The remaining notes are on the crystal's structure and ground state.", "A real form can lie above another if it is made at high pressure or temperature. DFT can also misrank two forms, as r²SCAN puts rutile above anatase, and hcp Co above bcc.", "r²SCAN can give a metal moments that are too large, or that the real one lacks, and can choose the wrong order.", "r²SCAN's large moments on Mn made several metals' volumes over 5% too large in our tests."], "caution": "The crystal's structure or ground state is in some doubt; see the notes after the results.", "values": {"replaces": "Mn", "site": ["Mn", "12d", 0.125, 0.1975, 0.4475], "heat_of_solution_from_its_element_eV": -0.27, "the_same_with_the_replaced_atom_put_in_its_reference_form_eV": -0.29, "heat_of_solution_at_saturation_eV": null, "change_of_volume_Å3_per_solute_atom": 5.9}, "structure": {"cell": {"a": 6.586}, "sites": [["Mn", "8c", 0.0594, 0.0594, 0.0594], ["Mn", "12d", 0.125, 0.1975, 0.4475]], "relaxed_in": "r²SCAN", "starting_structure": "a measured one from the Crystallography Open Database"}, "ground_state": {"method": "r²SCAN", "program": "dft", "energy_above_hull_meV_per_atom": 21, "magnetic_order": "antiferromagnetic"}, "notes_on_the_results": {"notes": ["One atom of Sb took the place of one of Mn in an antiferromagnetic supercell of 60 atoms that repeats every 9.3 Å, and the atoms were relaxed in the fixed cell. Each of three unlike sites was calculated.", "Its heat of solution on Mn2 is −0.27 eV, counted from rhombohedral Sb (space group R-3m), so dissolving it gives off heat. The heat would be 0.21 eV on Mn2 and 0.39 eV on Mn1. At saturation the heat on Mn2 is 0.26 eV, with a chemical potential, counted from the element at 0 K, of −0.53 eV for Sb, in equilibrium with elemental Mn and solid Mn₃Sb (structure by analogy). That heat depends on how stable solid Mn₃Sb really is, for which only a predicted structure was used. The higher the heat at saturation, the less dissolves. The host lies 20 meV per atom above the reference form of its element. The replaced atom is counted as joining the host itself, but the solute's chemical potential at saturation is the one beside that form, so where a compound sets it, that heat is lower than it would be beside the host. The heat at saturation isn't settled for this form of the host, and is only for information.", "With the Sb on Mn2, relaxing moves the nearest atoms: 12 Mn by 0.06 Å outwards on average. The Sb stays on the site, and as nearest neighbours has 12 Mn at 2.75 to 2.91 Å. By the cell's stress and the host's bulk modulus, each atom of Sb would swell the crystal by 5.9 Å³, or 42% of a mean atom's volume. The Sb itself has next to no moment. The cell has a net moment of 5.03 μB.", "On Mn2 the Sb would change the volume by +8.0 Å³, and has 12 Mn at 2.72 to 2.92 Å. On Mn1 it would change the volume by +5.2 Å³, and has 12 Mn at 2.57 to 2.86 Å.", "No site between the atoms was calculated. Each cell was relaxed again after the Sb had been pushed 0.3 Å off its place, so that no symmetry could hold it. That gained no more than 0.02 eV. A lower form may still have been missed. Zero-point motion and the entropy of vibrations are left out.", "The remaining notes are on the crystal's structure and ground state.", "Its volume ends 13% larger than in the measured structure from which it began, which is beyond the usual error.", "The crystal lies 21 meV per atom above another structure of this formula, in space group Im-3m.", "A non-collinear magnetic order, of which none was calculated, is likely to be lower.", "In its magnetic order, a distortion strains the crystal by up to 0.9% and shifts atoms by up to 0.04 Å, which is averaged out in the structure that is given."]}, "run_times": {"this_property": ["Choice of a supercell: 2 s on 16 vCPUs (AMD EPYC).", "r²SCAN single point (20 atoms, 540 k-points, spin-polarised): 2.2 min on 16 vCPUs (AMD EPYC).", "r²SCAN single point, 5 runs (spin-polarised): from 1.7 min (20 atoms, 540 k-points) to 15 min (60 atoms, 180 k-points) on 16 vCPUs (AMD EPYC), summing to 40 min.", "r²SCAN relaxation in a fixed cell, 9 runs (60 atoms, 18 k-points, spin-polarised): from 96 s (4 steps) to 5.3 min (6 steps) on 16 vCPUs (AMD EPYC), summing to 31 min.", "Together these used 20 vCPU-hours.", "Its runs, timed or not, include those on the perfect crystal, but not any shared ones behind its elements' energies and its competing phases."]}}